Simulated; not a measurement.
{"formula": "Zr4IrN2", "space_group": "Cmcm", "property": "relaxed structure and formation energy", "method": {"name": "r²SCAN", "program": "dft", "known_error": "On compounds other than oxides and halides in our tests, it missed measured formation enthalpies by 0.06 eV per atom and volumes by 1.6% on average. Its competing phases and elements may have used any of our builds. Put on one zero, their energies agreed within 0.13 meV per atom in nine of ten, but about one magnetic run in fifty ended in another state."}, "notes": ["A learned potential took the relaxation's first steps, and DFT finished it. No distortion of lower symmetry was looked for, except any that an order of spins or orbitals brings, so the crystal may be unstable against one.", "The values with spin–orbit coupling rest on a further run, with no atom moved. All the others leave it out.", "The hull is built from a list of measured and predicted phases of these elements, in the same method. Most of those were relaxed by a learned potential and then loosely by DFT, which in a few left the potential's cell as it was.", "In our tests the cohesive energies of 22 transition metals missed by 0.4 eV per atom on average, and a compound carries its elements' errors in proportion.", "The states at the Fermi level are averaged over about 0.1 eV.", "A label such as Zr1 counts that element's sites, in the structure's order.", "The formation energy is relative to ω-Zr (lower in r²SCAN than its usual form), fcc Ir and N₂ molecules.", "Our list of phases has no other structure of this formula, so none was compared."], "values": {"formation_energy_eV_per_atom": -1.443, "energy_above_hull_meV_per_atom": 22, "cohesive_energy_eV_per_atom": 7.08, "band_gap_eV": 0.0, "states_at_fermi_level_per_eV_per_atom": 0.41, "unenhanced_sommerfeld_coefficient_mJ_per_K2_per_mol_of_atoms": 0.96, "density_g_per_cm3": 8.89, "volume_Å3_per_atom": 15.62, "magnetic_order": "none", "formation_energy_with_spin_orbit_eV_per_atom": -1.444, "band_gap_with_spin_orbit_eV": 0.0, "states_at_fermi_level_with_spin_orbit_per_eV_per_atom": 0.41, "dimensions_of_bonding": 3, "is_polar": false, "nearest_neighbours_Å": {"Zr–N": 2.26, "Zr–Ir": 2.64}, "neighbours": {"Zr1": "4 N at 2.33 Å, 2 Ir at 3.20 Å and 12 Zr at 3.24 to 3.49 Å", "Zr2": "2 N at 2.35 Å (148° apart), 2 Ir at 2.64 Å and 10 Zr (4 at 3.20, 2 at 3.32 and 4 at 3.49 Å)", "Zr3": "3 N (1 at 2.26 and 2 at 2.31 Å), 2 Ir at 2.73 Å and 10 Zr at 3.06 to 3.36 Å", "Ir": "8 Zr (2 at 2.64, 4 at 2.73 and 2 at 3.20 Å)", "N": "6 Zr at 2.26 to 2.35 Å [NZr₆ octahedron, angles 84 to 96°]"}, "shortest_distances_of_other_pairs_Å": {"Ir–Ir": 3.32}, "lowest_mixture_of_other_formulas": [{"formula": "Zr3IrN", "space_group": "Cmcm", "share_of_atoms": 0.714, "formation_energy_eV_per_atom": -1.27, "structure_is_from": "Alexandria"}, {"formula": "ZrN", "space_group": "P6_3/mmc", "share_of_atoms": 0.286, "formation_energy_eV_per_atom": -1.953, "structure_is_from": "our own calculations"}], "energy_above_that_mixture_meV_per_atom": 22}, "structure": {"cell": {"a": 3.323, "b": 11.144, "c": 11.808}, "sites": [["Zr", "4a", 0, 0, 0], ["Zr", "4c", 0, 0.4259, 0.25], ["Zr", "8f", 0, 0.2673, 0.6075], ["Ir", "4c", 0, 0.1099, 0.25], ["N", "8f", 0, 0.3676, 0.059]], "relaxed_in": "r²SCAN", "before_relaxation": {"source": "a calculated one from the Alexandria database", "space_group": "Cmcm", "cell": {"a": 3.351, "b": 11.187, "c": 11.866}, "sites": [["Zr", "4a", 0, 0, 0], ["Zr", "4c", 0, 0.4251, 0.25], ["Zr", "8f", 0, 0.2677, 0.6072], ["Ir", "4c", 0, 0.1089, 0.25], ["N", "8f", 0, 0.3671, 0.0597]]}}, "notes_on_the_results": {"notes": ["Through its 4 N, Zr1 shares edges with 4 Zr, and corners with 12 Zr (Zr–N–Zr 93 to 177°). Through its 2 N, Zr2 shares corners with 10 Zr (Zr–N–Zr 87 to 166°). Through its 3 N, Zr3 shares edges with 3 Zr, and corners with 9 Zr (Zr–N–Zr 87 to 177°). That count leaves out Ir.", "The ZrN in the mixture lies 16 meV per atom below a measured form, which is in space group Fm-3m (COD 1538058).", "No lower state came from starting with parallel or opposed spins."]}, "run_times": {"relaxation_and_ground_state": ["The learned potential PET-MAD, first guess at the structure, which DFT may not use (14 atoms): 10 s on 4 vCPUs (AMD EPYC).", "r²SCAN single point, 3 runs (14 atoms): from 15 s (225 k-points, light settings) to 20 s (192 k-points, light settings) on 4 vCPUs (AMD EPYC), summing to 51 s.", "r²SCAN single point, 9 runs: from 11 s (14 atoms, 450 k-points) to 49 s (28 atoms, 96 k-points, spin-polarised, light settings) on 16 vCPUs, summing to 3.2 min.", "r²SCAN relaxation (14 atoms, 192 k-points, 6 steps): 13 s on 16 vCPUs (AMD EPYC).", "r²SCAN single point with band energies (14 atoms, 192 k-points, bands at 206 k-points): 23 s on 16 vCPUs (AMD EPYC).", "r²SCAN single point with density of states (14 atoms, 96 k-points, 768-point k-mesh for the density of states): 11 s on 16 vCPUs (AMD EPYC).", "r²SCAN+SOC single point with density of states (14 atoms, 96 k-points, 768-point k-mesh for the density of states): 41 s on 16 vCPUs (AMD EPYC).", "Together these used 79 vCPU-minutes."]}}